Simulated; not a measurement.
{"series": "Knocking atoms off amorphous HfO₂ with 6.7 OH per nm², then modified (OH replaced by Cl: 1 in the cell, or 0.8 per nm²), along the normal", "what_changes": "the kicked atoms", "about": "These values are gathered from the members' own records, and the series may have further members that aren't given here. A pair of members is compared in the methods that have both. The methods disagree on it if two put it in opposite orders, each by more than any stated margin, and it's otherwise too close to tell if one is within that margin. Signs are counted likewise. A percentage is null where the mean size is within the margin. Agreement between methods doesn't show that they're right.", "quantities": [{"quantity": "the least kick that takes it off, in eV", "methods_and_checks": ["Molecular dynamics in r²SCAN in VASP, on few k-points, with each threshold found to within 3%. Where surfaces are compared, each has one site, chosen for its few bonds to the host, and beside a foreign atom if any is. It needn't be the easiest site. A group's atoms all get the same velocity, and the threshold for a recoil of just one of them could be quite different. A sample was searched again in other functionals. Three thresholds in r²SCAN were checked against electron-beam damage. A threshold's largest part is the energy to free an atom, which was checked by 24 elements' cohesive energies, without zero-point or spin–orbit terms. In r²SCAN those are a mean of 0.36 eV (6%) off, and the differences between elements 0.51 eV (25%), of which 94% have the right sign. The three thresholds meet the marks that were set beforehand, and those differences miss theirs, of 20%. Neither check has a surface of this sort, so it's unchecked."], "members": [{"member": "Cl from atom 101, with 1 bond to Hf", "note": "Its own record lists doubts.", "r²SCAN": 6.27}, {"member": "HfCl from atom 63, with 6 bonds to O", "note": "HfCl(OH)₃ leaves. After a weaker kick it comes back while moving fast sideways, and might then bounce off. Its own record lists doubts.", "r²SCAN": 9.57}]}, {"quantity": "the frozen removal energy, in eV", "methods_and_checks": ["In VASP, on few k-points. The energy to take the kicked atoms far away with every atom frozen, theirs and the slab's, as single points on the r²SCAN structure. The slab and the free atoms are each neutral, and each the lowest that a few starting spins led to. The other methods start from r²SCAN's electronic states, and only rVV10 has long-range dispersion. Nothing relaxes, so it's more than a desorption energy. It can't be measured."], "members": [{"member": "Cl from atom 101, with 1 bond to Hf", "note": "Its own record lists doubts.", "r²SCAN": 5.75, "r²SCAN+rVV10": 5.83, "PBEsol": 5.89, "RPBE": 5.34, "HSE06": 5.68}, {"member": "HfCl from atom 63, with 6 bonds to O", "note": "Its own record lists doubts.", "r²SCAN": 20.82, "r²SCAN+rVV10": 21.17, "PBEsol": 20.64, "RPBE": 18.32, "HSE06": 20.87}], "agreement": {"margin": 0.1, "all methods": {"on_each_member's_sign": {"agree": 2, "disagree": 0}, "on_each_pair's_order": {"agree": 1, "disagree": 0}}, "r²SCAN+rVV10 against r²SCAN": {"on_each_member's_sign": {"agree": 2, "disagree": 0}, "on_each_pair's_order": {"agree": 1, "disagree": 0}, "mean_difference": 0.215, "mean_absolute_difference_as_percent_of_the_mean_size": 1.6, "mean_absolute_difference_in_changes_between_members_as_percent_of_their_mean_size": 1.8}, "PBEsol against r²SCAN": {"on_each_member's_sign": {"agree": 2, "disagree": 0}, "on_each_pair's_order": {"agree": 1, "disagree": 0}, "mean_difference": -0.02, "mean_absolute_difference_as_percent_of_the_mean_size": 1.2, "mean_absolute_difference_in_changes_between_members_as_percent_of_their_mean_size": 2.1}, "RPBE against r²SCAN": {"on_each_member's_sign": {"agree": 2, "disagree": 0}, "on_each_pair's_order": {"agree": 1, "disagree": 0}, "mean_difference": -1.46, "mean_absolute_difference_as_percent_of_the_mean_size": 11.0, "mean_absolute_difference_in_changes_between_members_as_percent_of_their_mean_size": 13.9}, "HSE06 against r²SCAN": {"on_each_member's_sign": {"agree": 2, "disagree": 0}, "on_each_pair's_order": {"agree": 1, "disagree": 0}, "mean_difference": -0.01, "mean_absolute_difference_as_percent_of_the_mean_size": 0.5, "mean_absolute_difference_in_changes_between_members_as_percent_of_their_mean_size": 0.8}}}]}